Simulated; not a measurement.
{"material": "amorphous Al₈₃Nb₁₇ oxide", "family": "optical oxide films and glasses", "design": {"base": "Al", "second": "Nb", "second_percent": 17, "third": null, "third_percent": 0, "fourth": null, "fourth_percent": 0}, "nominal_atomic_percent": {"Al": 31.09, "Nb": 6.37, "O": 62.55}, "method": "One cell of this glass, which learned potentials quenched from the melt and DFT then relaxed. One cell's values scatter about the glass's. Springs kept the hot anions from pairing. So fast a quench leaves more disorder than a real glass has, and the composition may really crystallise or unmix. VASP then calculated the cells in r²SCAN+rVV10 at one k-point, without spin. A cell counts as relaxed if no force is over 0.15 eV/Å. A learned potential proposes how the ions follow a strain or a field, and directions in which it slides are pinned. That can leave one cell's modulus a fifth too high. The moduli are Voigt's averages, an upper bound. Neighbours are counted within 1.32 times the cation's usual distance to its three nearest anions, and their means are over the cations. The mean bond length averages each kind of bond's median. The formation energy is from the elements' crystals and molecules, whose runs had their own cutoff and k-meshes, with no correction. The electrons' responses are plain r²SCAN's. The spectrum is of independent electrons on a finer mesh, with the empty bands raised by HSE06's shift. Tauc's line is fitted where α is 30,000 to 200,000 per cm, and no gap is given where it ends well below the cells' lowest transitions. The index is at 633 nm, from ε∞ in a finite field, with that spectrum's dispersion.", "check_against_measurements": {"summary": "Against measurements on dense films and bulk glasses of oxides and oxynitrides, this method's mean error, and its root-mean-square error in a change, were: density 1% low and 5% (45 cases); Young's modulus 18% low and 21% (29 cases); index 1% high and 3% (34 cases); dielectric constant κ 3% low and 37% (76 cases); Tauc gap 13% low and 23% (31 cases, and 1 with no value). Over amorphous materials of all sorts, they were 1% high and 2% for 50 bond lengths, and 1% high and 13% for 53 coordination numbers. No formation energy or thermal conductivity was compared.", "properties": {"density": {"bar": "met", "least_change_taken_as_resolved": "12%"}, "Young's modulus": {"bar": "missed, with an error in a change of 21% (23% among films), against a bar of 11% and 64% for predicting no change", "least_change_taken_as_resolved": "26%"}, "refractive index": {"bar": "missed, with an error in a change of 4.1% among films, against a bar of 3.5% and 19% for predicting no change", "least_change_taken_as_resolved": "7%"}, "dielectric constant κ": {"bar": "missed, with an error in a change of 37% (45% among films), against a bar of 15% and 90% for predicting no change", "least_change_taken_as_resolved": "57%"}, "Tauc gap": {"bar": "missed, with an error in a change of 23%, against a bar of 9% and 39% for predicting no change", "least_change_taken_as_resolved": "26%"}, "mean bond length": {"bar": "missed, with an error in a change of 2.7% among films, against a bar of 2% and 22% for predicting no change", "least_change_taken_as_resolved": "4%"}, "mean coordination number": {"bar": "missed, with an error in a change of 13% (15% among films), against a bar of 10% and 69% for predicting no change", "least_change_taken_as_resolved": "17%"}}}, "atoms_in_the_cell": {"Al": 30, "Nb": 6, "O": 60}, "density_g_per_cm3": 3.706, "youngs_modulus_gpa": 150.993, "mean_coordination": 5.0, "mean_bond_length_angstrom": 1.858, "formation_energy_ev_per_atom": -3.124, "static_dielectric_constant": 10.609, "refractive_index": 1.823, "tauc_gap_ev": 4.706, "bulk_modulus_gpa": 109.078, "shear_modulus_gpa": 59.479, "electronic_dielectric_constant": 3.239, "hse06_gap_between_levels_at_gamma_ev": 4.882, "failures": [], "structure_from_the_learned_potential": {"cubic_cell_side_angstrom": 10.14, "positions_angstrom": {"Al": [[2.408, 8.995, 8.638], [0.688, 4.574, 1.763], [4.368, 0.393, 0.519], [9.868, 5.746, 7.098], [1.639, 6.136, 9.774], [8.363, 8.692, 3.974], [4.307, 1.536, 7.904], [7.496, 0.278, 7.03], [9.471, 7.979, 8.579], [7.059, 7.606, 6.549], [0.365, 0.5, 4.913], [8.358, 4.635, 9.645], [6.68, 6.954, 9.563], [2.983, 0.403, 2.777], [9.263, 6.902, 1.133], [9.03, 3.658, 4.174], [8.781, 2.339, 1.313], [1.494, 5.16, 4.459], [7.142, 9.87, 1.348], [6.537, 1.987, 9.345], [9.8, 0.273, 9.321], [2.556, 2.044, 5.549], [6.243, 3.446, 4.933], [7.339, 6.186, 3.543], [0.22, 9.77, 1.692], [5.031, 4.59, 9.559], [2.03, 7.502, 2.317], [7.966, 1.106, 4.129], [5.062, 7.637, 1.538], [4.214, 7.093, 8.519]], "Nb": [[2.278, 7.714, 5.556], [4.897, 10.018, 5.123], [9.798, 2.736, 7.048], [4.007, 4.614, 6.352], [1.758, 2.334, 0.021], [4.206, 4.98, 2.675]], "O": [[4.035, 2.675, 6.444], [4.344, 9.288, 1.722], [3.751, 10.122, 9.054], [4.98, 6.656, 10.105], [5.845, 4.509, 6.316], [8.14, 2.452, 2.913], [0.332, 2.807, 1.477], [1.562, 6.936, 3.881], [9.506, 4.327, 5.907], [5.96, 7.317, 7.924], [3.586, 6.814, 2.142], [2.365, 4.607, 2.82], [8.414, 9.585, 8.415], [7.865, 2.912, 10.054], [1.073, 1.533, 6.455], [7.472, 4.545, 4.194], [0.1, 1.999, 8.904], [8.589, 7.25, 2.761], [2.741, 7.526, 9.624], [0.068, 4.696, 3.468], [9.128, 5.031, 1.067], [4.565, 4.214, 1.089], [6.63, 8.287, 0.764], [7.16, 9.831, 3.16], [3.21, 7.995, 7.286], [8.427, 6.828, 9.638], [3.649, 5.995, 5.166], [1.181, 6.14, 6.083], [0.542, 6.581, 8.528], [3.867, 8.569, 4.6], [9.434, 4.382, 8.256], [9.694, 9.904, 3.354], [8.237, 1.915, 7.268], [4.797, 3.826, 4.023], [6.696, 5.115, 9.365], [3.895, 5.312, 8.201], [7.344, 7.377, 4.832], [6.062, 0.909, 0.56], [8.698, 7.15, 7.088], [9.787, 8.523, 0.577], [0.961, 6.475, 1.31], [8.589, 9.933, 5.444], [5.083, 2.905, 9.017], [3.148, 1.508, 1.265], [1.73, 4.396, 0.106], [3.692, 0.45, 6.394], [1.152, 9.099, 5.531], [2.226, 3.827, 5.44], [0.714, 9.249, 8.371], [1.934, 1.148, 4.099], [4.452, 0.922, 3.682], [1.823, 9.22, 2.335], [6.079, 0.965, 7.965], [5.865, 6.303, 2.611], [1.033, 0.526, 0.375], [9.424, 2.066, 4.905], [6.342, 9.242, 6.229], [2.705, 2.248, 8.642], [8.719, 0.577, 0.909], [6.586, 1.72, 5.104]]}}, "structure_relaxed_by_dft": {"cubic_cell_side_angstrom": 10.14, "positions_angstrom": {"Al": [[2.41, 8.999, 8.634], [0.696, 4.571, 1.77], [4.368, 0.396, 0.516], [9.877, 5.745, 7.102], [1.652, 6.138, 9.777], [8.364, 8.693, 3.977], [4.304, 1.548, 7.903], [7.49, 0.279, 7.031], [9.478, 7.976, 8.584], [7.063, 7.607, 6.552], [0.367, 0.502, 4.921], [8.361, 4.635, 9.647], [6.684, 6.956, 9.565], [2.983, 0.406, 2.775], [9.265, 6.898, 1.135], [9.028, 3.665, 4.191], [8.785, 2.344, 1.316], [1.512, 5.159, 4.453], [7.141, 9.871, 1.348], [6.544, 1.986, 9.335], [9.799, 0.263, 9.331], [2.564, 2.026, 5.565], [6.237, 3.444, 4.94], [7.342, 6.188, 3.547], [0.217, 9.774, 1.699], [5.03, 4.596, 9.557], [2.029, 7.504, 2.312], [7.965, 1.108, 4.132], [5.059, 7.635, 1.538], [4.215, 7.095, 8.522]], "Nb": [[2.277, 7.716, 5.551], [4.896, 10.025, 5.123], [9.784, 2.732, 7.047], [3.989, 4.613, 6.339], [1.746, 2.33, 10.14], [4.206, 4.982, 2.684]], "O": [[4.066, 2.677, 6.428], [4.349, 9.289, 1.72], [3.744, 10.131, 9.052], [4.984, 6.655, 10.105], [5.837, 4.529, 6.311], [8.158, 2.452, 2.922], [0.339, 2.807, 1.473], [1.556, 6.943, 3.879], [9.494, 4.334, 5.917], [5.963, 7.324, 7.925], [3.582, 6.814, 2.136], [2.356, 4.609, 2.81], [8.415, 9.588, 8.416], [7.871, 2.909, 10.056], [1.068, 1.527, 6.46], [7.467, 4.546, 4.196], [0.101, 1.99, 8.906], [8.592, 7.251, 2.765], [2.746, 7.538, 9.628], [0.071, 4.692, 3.477], [9.125, 5.028, 1.074], [4.569, 4.229, 1.09], [6.636, 8.283, 0.765], [7.168, 9.834, 3.157], [3.208, 7.99, 7.286], [8.433, 6.822, 9.64], [3.634, 5.971, 5.103], [1.198, 6.126, 6.087], [0.549, 6.58, 8.532], [3.858, 8.571, 4.596], [9.45, 4.377, 8.265], [9.697, 9.908, 3.362], [8.211, 1.925, 7.283], [4.797, 3.815, 4.026], [6.7, 5.116, 9.37], [3.889, 5.315, 8.197], [7.341, 7.382, 4.834], [6.066, 0.906, 0.551], [8.703, 7.149, 7.087], [9.785, 8.525, 0.582], [0.96, 6.471, 1.308], [8.585, 9.941, 5.449], [5.095, 2.913, 9.012], [3.148, 1.507, 1.259], [1.731, 4.395, 0.105], [3.663, 0.462, 6.385], [1.146, 9.099, 5.537], [2.229, 3.814, 5.441], [0.713, 9.245, 8.378], [1.937, 1.145, 4.1], [4.46, 0.914, 3.674], [1.822, 9.222, 2.334], [6.066, 0.957, 7.959], [5.862, 6.306, 2.619], [1.036, 0.523, 0.38], [9.417, 2.07, 4.928], [6.337, 9.24, 6.229], [2.709, 2.268, 8.62], [8.721, 0.58, 0.913], [6.58, 1.712, 5.106]]}}, "run_times": ["melt and quench on the learned potential PET-MAD-S 1.6 (with VASP's single points, to correct its pressure), 6 runs (96 to 102 atoms): 7,277 to 11,031 s each on 4 vCPUs (AMD EPYC).", "r²SCAN+rVV10 relaxation in VASP, 6 runs (96 to 102 atoms): 221 to 695 s each on 16 vCPUs (AMD EPYC, Intel Xeon).", "r²SCAN response to a field in VASP, 4 runs (96 to 102 atoms): 543 to 1,740 s each on 16 vCPUs (AMD EPYC, Intel Xeon).", "r²SCAN+rVV10 force constants in VASP, 4 runs (96 to 102 atoms): 363 to 715 s each on 16 vCPUs (AMD EPYC, Intel Xeon).", "r²SCAN+rVV10 elastic constants in VASP, 6 runs (96 to 102 atoms): 604 to 994 s each on 16 vCPUs (AMD EPYC, Intel Xeon).", "HSE06 levels in VASP, 4 runs (96 to 102 atoms): 122 to 198 s each on 16 vCPUs (AMD EPYC, Intel Xeon).", "r²SCAN optical spectrum in VASP, 4 runs (96 to 102 atoms): 455 to 905 s each on 16 vCPUs (AMD EPYC)."]}